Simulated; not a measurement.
{"formula": "CaAg2Ga", "space_group": "Pnma", "property": "electric field gradients and quadrupole couplings", "method": {"name": "r²SCAN", "program": "dft", "known_error": "In our tests on 74 crystals, 83 quadrupole couplings of various elements lay typically 10% from the measured ones, and within 25% four times in five, though small ones can be far off."}, "notes": ["The gradients are for atoms at rest. Vzz is the tensor's principal value of largest size. A coupling is the size of eQVzz/h, for the isotope's tabulated quadrupole moment Q (Stone, IAEA, INDC(NDS)-0833, 2021)."], "caution": "Some of these results are doubtful; see the notes after them.", "structure": {"cell": {"a": 7.792, "b": 7.393, "c": 5.759}, "sites": [["Ca", "4c", 0.0304, 0.25, 0.1366], ["Ag", "8d", 0.1774, 0.0552, 0.5918], ["Ga", "4c", 0.3753, 0.25, 0.8645]], "relaxed_in": "r²SCAN", "starting_structure": "a calculated one from the Alexandria database"}, "values": {"sites": {"Ca": {"Vzz_1e21_V_per_m2": 1.79, "asymmetry": 0.55, "isotope": "43Ca", "quadrupole_coupling_size_MHz": 1.76, "highest_NQR_line_MHz": 0.365}, "Ag": {"Vzz_1e21_V_per_m2": -9.18, "asymmetry": 0.72}, "Ga": {"Vzz_1e21_V_per_m2": 4.87, "asymmetry": 0.03, "Vzz_axis": "at 63° to its shortest bond (to Ag)", "isotope": "69Ga", "quadrupole_coupling_size_MHz": 20.1, "highest_NQR_line_MHz": 10.1}}}, "ground_state": {"method": "r²SCAN", "program": "dft", "energy_above_hull_meV_per_atom": 20, "magnetic_order": "none"}, "notes_on_the_results": {"notes": ["Among the atoms of Ga, Vzz lies along 2 different directions.", "By Löwdin's projections, Ga's p orbital along the axis of Vzz holds 0.89 electrons, and the two across it 1.03 each on average. These counts move charge from anions to cations, so they compare only between sites with like neighbours, and to about 0.03 electron. In our tests an imbalance of under 0.2 electron followed the gradient poorly.", "At Ca and Ag, a coarser mesh of k-points may change the gradient by up to a quarter, or by 0.04 × 10²¹ V/m² where it is small."]}, "run_times": {"this_property": ["r²SCAN single point with electric field gradients, 2 runs (16 atoms): 17 s (280 k-points) and 26 s (588 k-points) on 16 vCPUs (AMD EPYC).", "r²SCAN single point (16 atoms, 280 k-points): 19 s on 16 vCPUs (AMD EPYC).", "Together these used 17 vCPU-minutes."]}}